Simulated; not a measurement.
{"formula": "Ba3NiGe2O8", "space_group": "P-3m1", "property": "refractive index and optical absorption", "method": {"name": "r²SCAN+U by independent particles, moved to HSE06's gap, without excitons, local fields, phonons or spin–orbit coupling", "program": "dft", "known_error": "We have no test on magnets, and in our tests on 54 other crystals with direct gaps over 1.2 eV, it missed the refractive index measured below the gap by 3% on average."}, "notes": ["In a magnet one shift for all transitions is crude, and those within an ion's own shell, which colour many such crystals, are missing.", "The onsets share the error of HSE06's gap. In our tests on 44 magnetic insulators of 3d metals, HSE06 missed the measured gap, mostly an edge of absorption, by 0.7 eV on average, and was usually too wide.", "The remaining notes are on the crystal's structure and ground state.", "In our tests on oxides of divalent Mn or Ni, the gap in r²SCAN with a U was mostly too narrow, by up to 1.8 eV.", "r²SCAN+U can choose the wrong magnetic order, or give one to a crystal that really has none."], "caution": "Some of these results are doubtful; see the notes after them.", "values": {"refractive_index_at_long_wavelengths": 1.86, "electronic_permittivity": 3.46, "refractive_index_at_589_nm": 1.89, "refractive_index_at_589_nm_by_polarisation": {"across c": 1.87, "along c": 1.92}, "birefringence_at_long_wavelengths": 0.049, "birefringence_at_589_nm": 0.052, "abbe_number": 45, "onset_of_direct_absorption_at_1_per_μm_eV": 5.29, "onset_above_band_gap_eV": 0.11, "onset_of_direct_absorption_at_10_per_μm_eV": 5.76, "direct_absorption_at_589_nm_per_μm": 0, "efficiency_of_an_ideal_solar_cell_0.5_μm_thick_by_direct_absorption_percent": 0.0}, "structure": {"cell": {"a": 5.706, "c": 7.383}, "sites": [["Ba", "1a", 0, 0, 0], ["Ba", "2d", "1/3", "2/3", 0.3414], ["Ni", "1b", 0, 0, 0.5], ["Ge", "2d", "1/3", "2/3", 0.7726], ["O", "2d", "1/3", "2/3", 0.0049], ["O", "6i", 0.1679, 0.8321, 0.6794]], "relaxed_in": "r²SCAN+U (U = 2.4 eV on Ni)", "starting_structure": "a calculated one from the Alexandria database"}, "ground_state": {"method": "r²SCAN+U", "program": "dft", "energy_above_hull_meV_per_atom": 31, "magnetic_order": "antiferromagnetic"}, "notes_on_the_results": {"notes": ["Every transition is moved up by 1.23 eV, which makes the least direct gap 5.21 eV, as in HSE06. The band gap in HSE06 is 5.18 eV, and without phonons nothing is absorbed between the two.", "The transition across r²SCAN+U's least direct gap is forbidden or nearly so: its Kane energy 2|p|²/m is under 0.01 eV. The first transition at that point whose mean Kane energy is 1 eV or more lies 2.56 eV higher.", "Some polarisation reaches 1 per μm at 5.27 eV, and at 5.43 eV all of them do, a spread of 0.16 eV. By axis, it is first reached at 5.28 eV across c and 5.42 eV along c.", "Up to 12 eV, the mean ε₂, smoothed by 0.1 eV, has peaks of 1.4 at 6.5 eV, 5.0 at 8.8 eV and 3.6 at 11.6 eV.", "The order of its spins splits polarisations that the given structure makes alike, so the spread of the onsets is unsure, and the birefringence may owe something to that order."]}, "run_times": {"this_property": ["HSE06 single point with band energies, 2 runs (28 atoms, 18 k-points, spin-polarised): 47 s (bands at 1 k-point) and 94 s (bands at 10 k-points) on 16 vCPUs (AMD EPYC).", "r²SCAN+U single point with independent-particle optics, 2 runs (28 atoms, 120 k-points, spin-polarised): 1.7 min (1 k-point for the optics, 90 empty bands) and 69 min (128 empty bands, k·p interpolation between the k-points) on 16 vCPUs (AMD EPYC).", "Together these used 19 vCPU-hours."]}}